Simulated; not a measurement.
{"formula": "CeZrMoO6", "space_group": "P4_2nm", "property": "effective masses", "method": {"name": "r²SCAN+U without spin–orbit coupling or phonons, as the bare bands' conductivity masses, averaged over each edge's carriers at 300 K", "program": "The DFT code and BoltzTraP2 26.3.1"}, "notes": ["A carrier's mass is the harmonic mean over directions.", "The distance to the next band is the least at one k-point, among the states within 0.1 eV of the edge.", "A density-of-states mass is that of one band with both spins which would hold as many carriers.", "The moments are held in their order, which a real crystal may have lost at 300 K. Another order, even of nearly the same energy, can halve or double a heavy mass.", "Values are capped at 50 mₑ. A heavier mass is only rough, and the interpolation's noise can make it far too light.", "These masses can depend strongly on the U, and with the same U two codes differed by a quarter in one of our tests. Real carriers in such a crystal may hop as small polarons, which are left out.", "Coordinates of k are in the reciprocal axes of the conventional cell.", "The remaining notes are on the crystal's structure and ground state.", "The gap in r²SCAN+U may be too narrow, but a U on Mo or W can also open a gap in a crystal that is really a metal.", "r²SCAN+U can choose the wrong magnetic order, or give one to a crystal that really has none."], "caution": "Some of these results are doubtful; see the notes after them.", "structure": {"cell": {"a": 4.896, "c": 10.019}, "sites": [["Ce", "2a", 0, 0, 0], ["Zr", "2a", 0, 0, 0.3365], ["Mo", "2a", 0, 0, 0.6705], ["O", "4c", 0.1825, 0.1825, 0.5058], ["O", "4c", 0.1998, 0.1998, 0.8214], ["O", "4c", 0.2089, 0.2089, 0.1805]], "relaxed_in": "r²SCAN+U (U = 1 eV on Ce and 2.7 eV on Mo)", "starting_structure": "a calculated one from the Alexandria database"}, "values": {"electron_mass_mₑ": "over 50", "electron_masses_by_direction_mₑ": {"in the ab plane": "over 50", "along c": "over 50"}, "electron_density_of_states_mass_mₑ": 35, "effective_density_of_conduction_states_at_300_K_per_cm3": 5.3e+21, "conduction_bottom_at": "A", "distance_to_the_next_conduction_band_of_its_spin_eV": 0.0, "distance_to_the_conduction_bottom_of_the_other_spin_eV": 0.15, "hole_mass_mₑ": 5.0, "hole_masses_by_direction_mₑ": {"in the ab plane": 4.8, "along c": 5.6}, "hole_density_of_states_mass_mₑ": 5.9, "effective_density_of_valence_states_at_300_K_per_cm3": 3.6e+20, "valence_top_at": "near k = (0.23, 0.23, 0.5)", "distance_to_the_next_valence_band_of_its_spin_eV": 0.0, "distance_to_the_valence_top_of_the_other_spin_eV": 1.35}, "ground_state": {"method": "r²SCAN+U", "program": "dft", "energy_above_hull_meV_per_atom": 135, "magnetic_order": "ferromagnetic"}, "notes_on_the_results": {"notes": ["Electrons, whose edge lies at A: 240 mₑ in the ab plane and 700 along c, with a harmonic mean of 310. Their density-of-states mass, that of one band with both spins which would hold as many carriers as all their valleys do, is 35.5 mₑ. Two bands of one spin meet at the edge, to within 5 meV. The other spin's edge lies about 0.15 eV higher.", "HSE06 puts the conduction bottom near k = (0.17, 0.17, 0), so the electrons' masses may differ from these.", "The conduction band may be cerium's 4f, which r²SCAN misplaces."], "on_the_method": {"known_error": "We have no test on magnets or on bands as narrow as its electrons' and holes', whose masses depend strongly on the functional and the U, and whose real carriers often hop as small polarons."}}, "run_times": {"this_property": ["r²SCAN+U single point with band energies, 6 runs (18 atoms, 200 k-points, spin-polarised): from 71 s (bands at 32 k-points) to 4.4 min (bands at 320 k-points) on 16 vCPUs (Intel Xeon), summing to 14 min.", "BoltzTraP2, band interpolation and Boltzmann transport (18 atoms, 28 bands, 210 irreducible k-points): 13 s on 4 vCPUs (AMD EPYC).", "Together these used 3.6 vCPU-hours."]}}